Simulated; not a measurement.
{"formula": "Ti3InB", "space_group": "Pm-3m", "property": "electric field gradients and quadrupole couplings", "method": {"name": "r²SCAN", "program": "dft", "known_error": "In our tests on 74 crystals, none a known magnet or with a U, 83 quadrupole couplings lay typically 10% from the measured ones, but small ones can be far off, and in four salts with nearly degenerate d orbitals Fe's Mössbauer splittings were mostly 1.6 to 3 times too large."}, "notes": ["The gradients are for atoms at rest. Vzz is the tensor's principal value of largest size. A coupling is the size of eQVzz/h, for the isotope's tabulated quadrupole moment Q (Stone, IAEA, INDC(NDS)-0833, 2021).", "Spin–orbit coupling is left out, which can move the gradients at and beside In. In our tests it moved some heavy elements' by next to nothing, and Bi's in Bi₂Se₃ by over half.", "The gradients are those of the magnetic state, whose order, uneven filling of the orbitals or slight distortion can give a site a gradient or an asymmetry that the structure's symmetry forbids. Where it makes a site's atoms differ, the largest is given. An NQR line leaves out the hyperfine field of that order, which would split it."], "caution": "Some of these results are doubtful; see the notes after them.", "values": {"sites": {"Ti": {"Vzz_1e21_V_per_m2": -12.2, "asymmetry": 0.01, "Vzz_axis": "along ⟨100⟩ (towards a neighbouring B)", "isotope": "49Ti", "quadrupole_coupling_size_MHz": 73.1, "highest_NQR_line_MHz": 15.7}, "In": {"Vzz_1e21_V_per_m2": 0.17, "asymmetry": 0.0, "isotope": "115In", "quadrupole_coupling_size_MHz": 3.11, "highest_NQR_line_MHz": 0.519}, "B": {"Vzz_1e21_V_per_m2": -0.03}}}, "structure": {"cell": {"a": 4.32}, "sites": [["Ti", "3c", 0, 0.5, 0.5], ["In", "1a", 0, 0, 0], ["B", "1b", 0.5, 0.5, 0.5]], "relaxed_in": "r²SCAN", "starting_structure": "a calculated one, made by putting other elements into a structure from the Materials Project or the Crystallography Open Database and relaxing it with the learned potential PET-OMat"}, "ground_state": {"method": "r²SCAN", "program": "dft", "energy_above_hull_meV_per_atom": 21, "magnetic_order": "antiferromagnetic"}, "notes_on_the_results": {"notes": ["Among the atoms of Ti, Vzz lies along 3 different directions.", "At In and B, a coarser mesh of k-points may change the gradient by up to a quarter, or by 0.04 × 10²¹ V/m² where it is small.", "At B the asymmetry comes out as 0.00, and 11B's coupling and highest NQR line as 0.026 and 0.013 MHz. Only Vzz is given as a value, and it shows only that the gradient is near zero, since in a metal so small a one may be mostly the k-mesh's noise.", "The remaining notes are on the crystal's structure and ground state.", "DFT often gives a metal weak moments that the real one lacks, so this one's may not be real.", "In its magnetic order, a distortion strains the crystal by up to 0.3%, which is averaged out in the structure that is given."]}, "run_times": {"this_property": ["r²SCAN single point with electric field gradients, 2 runs (10 atoms, spin-polarised): 44 s (11×11×11 k-mesh) and 2.0 min (14×14×14 k-mesh) on 16 vCPUs."]}}